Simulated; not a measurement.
{"material": "amorphous SiO₂/largely crystalline HfO₂ with an oxide layer of 75% Ge and 25% Po", "family": "dipole layers between amorphous silica and largely crystalline hafnia", "design": {"dopant": "Po", "codopant": "Ge", "share": 75}, "added_cations_1e14_per_cm2": {"Ge": 5.44, "Po": 1.81}, "method": "Learned potentials made this structure. NEP89 quenched the two films, and PET-MAD relaxed them, and then, with every mass set to 25 u, melted the middle of the stack at 5000 K, held it at 3200 K for 4.5 ps, cooled it to 1400 K in 9 ps and then to 100 K, and relaxed it. r²SCAN at 500 eV (PAW, Γ point, dipole correction) then relaxed it for up to 12 steps, towards 0.12 eV/Å. Atoms tagged 0 stayed where the potentials put them, and those tagged 2 moved as one body. The undoped stacks' and crystalline oxides' values were calculated beforehand in the DFT code, with the same PAW files. A threshold shift is the vacuum step of a blank, which is the same stack with a layer of HfO₂, less this stack's.", "check_against_measurements": "This method missed its check: for six elements, differences between mean shifts were 0.32 V off, where 0.25 was allowed and predicting no change gives 0.44. That supports a large change's direction, and not its size. The other quantities are unchecked. No measured shift was compared for Ge. No measured shift was compared for Po.", "limits": "There is no silicon channel, gate metal or fixed charge, and the layer was put at the interface by hand. The potentials have no explicit long-range electrostatics. PET-MAD's energies favour large dipoles more than r²SCAN's do, so it probably exaggerates differences between layers. The slab's free faces can set its gap. The melt's height is fixed by an assumed volume for each oxide, which the added thickness mostly repeats.", "note": "This is one small glass. Its step scatters from glass to glass by 0.6 to 1.2 V, depending on the layer, so only the mean of many is a prediction. A state's shares are as the DFT code divides it among the atoms, and another division would give other shares.", "zero_of_the_shifts": "The blank only adds HfO₂ to HfO₂, which should shift nothing, yet its vacuum step lies 0.26 ± 0.05 V from that of the stack with no layer, for an unknown cause. So the zero of these shifts is unsure by about that much, and those from the blank were mostly more negative than the measured ones.", "threshold_shift_of_all_cells_V": {"mean": -0.609, "standard_error": 0.074, "cells": 126, "mean_from_the_stack_with_no_layer": -0.348}, "r2SCAN": {"vacuum_step_hafnia_less_silica_eV": -1.224, "slab_gap_eV": 2.894, "highest_filled_state_shares": {"O": 0.96, "Si": 0.0, "Hf": 0.04, "Ge": 0.0, "Po": 0.0}, "lowest_empty_state_shares": {"O": 0.47, "Si": 0.0, "Hf": 0.04, "Ge": 0.06, "Po": 0.42}, "threshold_shift_V": -0.703, "largest_force_left_eV_per_angstrom": 0.741, "dopants": {"Ge": {"effective_coordination_number": 3.97, "oxygen_bond_angstrom": 1.761, "share_of_its_oxygens_on_Si": 0.2, "share_of_its_oxygens_on_Hf": 0.5}, "Po": {"effective_coordination_number": 3.56, "oxygen_bond_angstrom": 2.066, "share_of_its_oxygens_on_Si": 0.43, "share_of_its_oxygens_on_Hf": 0.29}}, "Si_O_Si_bridges": 42, "oxygens_on_one_Si": 12, "O_O_bonds": 0}, "structure_from_the_learned_potentials": {"cell_angstrom": [10.5, 10.5, 29.0], "elements": "O O O O Si O O Si Si Si O O Si O O O O Si Si O O O O O Si Si O Si O O O O O Si Si Si O Si Si Si Si O O O O O O Si O O O O O O O O O O Si Si Si O O Si O O Si O O O Si O O O O O Hf O O Hf O O O O Hf O O O O O O O Hf O Hf O Hf O O Hf O O Hf Hf Hf Hf O Hf Hf O O Hf O O Hf O O O O O O Hf Hf O Hf O O O O O Hf Hf Hf O O Hf O Hf O O Hf O O O O O O O O Ge O O O Po Ge Ge Ge O O Ge O O O O Po O Ge O", "tags": "101101000001100010010001011001010111111110001101100101011110111010010001211112222122122111112211122211121112211212122121211121121212222212211222111111111111111111111111", "positions_angstrom": [[2.323, 6.022, 10.503], [8.428, 9.501, 7.305], [1.198, 2.441, 9.484], [1.484, 3.138, 12.091], [6.46, 1.243, 5.828], [7.778, 0.94, 10.223], [7.334, 5.438, 5.545], [0.918, 10.482, 6.343], [5.293, 10.36, 8.073], [8.407, 6.592, 6.004], [3.147, 2.494, 5.911], [9.304, 4.887, 12.533], [8.482, 9.955, 10.28], [2.041, 4.934, 5.882], [6.105, 4.55, 7.795], [6.341, 0.931, 7.421], [5.186, 0.176, 9.687], [0.314, 2.493, 8.155], [7.405, 8.448, 8.0], [2.082, 9.491, 9.904], [0.814, 1.424, 7.065], [8.409, 8.034, 5.173], [5.873, 8.886, 7.612], [4.777, 5.307, 9.916], [0.693, 5.272, 6.749], [2.124, 9.69, 11.528], [5.304, 1.96, 12.028], [3.574, 0.929, 5.957], [9.287, 2.164, 8.548], [3.236, 1.748, 10.618], [3.861, 0.274, 7.432], [1.282, 0.583, 11.715], [2.281, 0.068, 5.444], [0.694, 9.161, 9.134], [3.856, 5.811, 11.125], [9.396, 4.247, 11.069], [3.668, 9.77, 12.045], [0.963, 6.229, 9.6], [8.564, 2.321, 9.975], [9.041, 6.138, 13.522], [1.423, 2.858, 13.694], [7.872, 6.982, 7.496], [10.147, 10.115, 5.394], [5.003, 0.852, 5.158], [5.965, 9.036, 13.0], [0.276, 7.692, 9.69], [0.218, 3.897, 7.414], [4.824, 1.573, 10.514], [6.799, 0.29, 16.062], [9.927, 5.966, 5.978], [1.153, 6.205, 7.977], [8.591, 9.586, 11.832], [7.592, 0.254, 5.168], [1.431, 8.453, 12.291], [3.555, 4.084, 7.922], [5.322, 2.74, 9.497], [4.412, 7.272, 11.579], [8.552, 5.645, 14.962], [1.688, 1.974, 10.953], [6.264, 4.364, 6.163], [4.472, 8.49, 12.669], [9.961, 10.102, 9.634], [10.385, 5.142, 10.155], [4.898, 4.13, 8.836], [9.717, 2.616, 11.145], [6.743, 2.852, 5.714], [3.355, 4.049, 6.296], [7.998, 3.871, 10.222], [0.94, 9.397, 7.546], [4.732, 4.597, 5.608], [8.635, 9.6, 5.696], [7.609, 8.772, 9.576], [4.44, 9.607, 22.026], [6.42, 8.109, 16.05], [8.601, 2.57, 18.175], [5.888, 0.909, 19.895], [4.892, 4.228, 17.222], [7.209, 0.861, 23.786], [1.911, 9.605, 21.82], [0.669, 2.607, 23.408], [7.209, 7.863, 23.798], [5.806, 7.405, 19.627], [7.208, 4.356, 23.792], [4.766, 4.361, 23.834], [4.49, 3.103, 13.466], [4.765, 7.855, 23.837], [4.444, 2.609, 22.021], [8.526, 0.874, 20.271], [8.544, 5.914, 18.093], [0.521, 8.243, 19.251], [0.282, 3.229, 16.753], [2.956, 1.083, 20.009], [5.914, 2.608, 23.415], [9.687, 9.607, 22.029], [0.883, 7.44, 17.438], [0.73, 3.212, 19.555], [6.276, 9.499, 19.643], [4.767, 0.86, 23.837], [7.16, 6.116, 21.837], [5.912, 9.607, 23.418], [9.681, 8.046, 16.558], [6.084, 2.571, 17.62], [7.688, 6.63, 16.395], [0.664, 6.108, 23.411], [9.825, 4.053, 18.552], [7.215, 2.323, 19.621], [5.787, 4.846, 19.277], [3.326, 7.858, 22.306], [5.908, 6.108, 23.418], [3.288, 4.268, 20.214], [0.52, 0.25, 19.259], [8.573, 7.859, 22.319], [2.218, 9.166, 17.519], [7.158, 9.609, 21.833], [4.131, 6.131, 19.635], [4.443, 6.11, 22.018], [10.021, 4.361, 23.839], [0.756, 5.525, 17.878], [1.962, 7.861, 23.784], [8.419, 4.298, 20.172], [9.689, 6.111, 22.025], [2.098, 9.682, 19.609], [7.382, 6.107, 19.743], [4.982, 9.56, 18.095], [3.329, 4.359, 22.303], [2.939, 3.081, 17.841], [3.97, 4.768, 12.382], [1.916, 2.61, 21.82], [1.146, 9.241, 14.955], [1.962, 4.355, 23.777], [1.972, 4.551, 16.417], [3.331, 0.858, 22.303], [8.577, 4.36, 22.318], [10.022, 0.859, 23.837], [9.691, 2.611, 22.025], [0.667, 9.605, 23.41], [7.806, 9.593, 18.441], [8.579, 0.859, 22.315], [1.962, 0.856, 23.774], [3.217, 7.915, 20.151], [9.422, 9.639, 19.576], [1.913, 6.114, 21.824], [10.02, 7.856, 23.842], [7.164, 2.614, 21.831], [3.677, 7.942, 13.99], [4.217, 10.126, 15.489], [5.757, 2.718, 14.884], [3.558, 5.74, 17.818], [8.309, 2.556, 15.416], [5.623, 9.572, 16.492], [10.04, 0.357, 16.375], [1.815, 6.596, 15.762], [2.857, 2.095, 14.001], [2.349, 0.101, 16.023], [7.674, 8.739, 13.012], [2.417, 2.796, 19.576], [9.898, 2.051, 15.807], [7.85, 7.022, 12.841], [8.422, 7.877, 20.265], [9.893, 9.373, 15.384], [0.277, 1.857, 14.28], [8.466, 9.38, 14.444], [3.765, 4.231, 15.561], [10.296, 7.128, 13.797], [1.877, 6.882, 13.628], [6.281, 5.35, 16.528], [6.793, 2.015, 16.086], [1.315, 4.263, 14.48]]}, "structure_after_r2SCAN": {"cell_angstrom": [10.5, 10.5, 29.0], "elements": "O O O O Si O O Si Si Si O O Si O O O O Si Si O O O O O Si Si O Si O O O O O Si Si Si O Si Si Si Si O O O O O O Si O O O O O O O O O O Si Si Si O O Si O O Si O O O Si O O O O O Hf O O Hf O O O O Hf O O O O O O O Hf O Hf O Hf O O Hf O O Hf Hf Hf Hf O Hf Hf O O Hf O O Hf O O O O O O Hf Hf O Hf O O O O O Hf Hf Hf O O Hf O Hf O O Hf O O O O O O O O Ge O O O Po Ge Ge Ge O O Ge O O O O Po O Ge O", "tags": "101101000001100010010001011001010111111110001101100101011110111010010001211112222122122111112211122211121112211212122121211121121212222212211222111111111111111111111111", "positions_angstrom": [[2.297, 6.076, 10.484], [8.428, 9.501, 7.305], [1.191, 2.496, 9.476], [1.586, 3.201, 12.013], [6.46, 1.243, 5.828], [7.846, 0.914, 10.342], [7.334, 5.438, 5.545], [0.918, 10.482, 6.343], [5.293, 10.36, 8.073], [8.407, 6.592, 6.004], [3.147, 2.494, 5.911], [9.044, 4.988, 12.443], [8.511, 9.908, 10.296], [2.041, 4.934, 5.882], [6.105, 4.55, 7.795], [6.341, 0.931, 7.421], [5.222, 0.214, 9.691], [0.314, 2.493, 8.155], [7.405, 8.448, 8.0], [2.089, 9.547, 9.881], [0.814, 1.424, 7.065], [8.409, 8.034, 5.173], [5.873, 8.886, 7.612], [4.768, 5.343, 9.874], [0.693, 5.272, 6.749], [2.149, 9.769, 11.498], [5.148, 2.073, 12.084], [3.574, 0.929, 5.957], [9.287, 2.164, 8.548], [3.224, 1.701, 10.498], [3.861, 0.274, 7.432], [1.285, 0.646, 11.71], [2.281, 0.068, 5.444], [0.702, 9.189, 9.13], [3.85, 5.908, 11.048], [9.302, 4.302, 11.024], [3.691, 9.868, 12.011], [0.932, 6.257, 9.588], [8.593, 2.305, 9.995], [9.143, 6.122, 13.598], [1.312, 2.993, 13.604], [7.872, 6.982, 7.496], [10.147, 10.115, 5.394], [5.003, 0.852, 5.158], [5.994, 9.11, 12.862], [0.274, 7.726, 9.679], [0.218, 3.897, 7.414], [4.815, 1.596, 10.544], [6.676, 0.459, 15.931], [9.927, 5.966, 5.978], [1.153, 6.205, 7.977], [8.674, 9.319, 11.775], [7.592, 0.254, 5.168], [1.489, 8.519, 12.251], [3.555, 4.084, 7.922], [5.335, 2.773, 9.547], [4.415, 7.382, 11.439], [8.917, 5.566, 15.062], [1.716, 2.004, 10.911], [6.264, 4.364, 6.163], [4.491, 8.56, 12.585], [9.97, 10.122, 9.63], [10.342, 5.197, 10.165], [4.898, 4.13, 8.836], [9.726, 2.699, 11.158], [6.743, 2.852, 5.714], [3.355, 4.049, 6.296], [7.953, 3.835, 10.17], [0.94, 9.397, 7.546], [4.732, 4.597, 5.608], [8.635, 9.6, 5.696], [7.607, 8.77, 9.566], [4.356, 9.754, 21.762], [6.356, 8.299, 15.858], [8.531, 2.746, 17.838], [5.81, 1.11, 19.737], [4.841, 4.36, 16.856], [7.125, 1.008, 23.522], [1.827, 9.752, 21.556], [0.585, 2.754, 23.144], [7.124, 8.01, 23.534], [5.668, 7.592, 19.452], [7.124, 4.503, 23.528], [4.681, 4.508, 23.57], [4.324, 3.296, 13.513], [4.681, 8.002, 23.573], [4.36, 2.756, 21.757], [8.468, 1.041, 20.007], [8.366, 6.143, 17.804], [0.422, 8.388, 19.035], [0.163, 3.489, 16.534], [2.862, 1.252, 19.706], [5.83, 2.755, 23.151], [9.603, 9.754, 21.765], [0.775, 7.655, 17.221], [0.639, 3.425, 19.276], [6.096, 9.695, 19.445], [4.683, 1.007, 23.573], [7.076, 6.263, 21.573], [5.828, 9.754, 23.154], [9.612, 8.329, 16.329], [6.01, 2.752, 17.558], [7.611, 6.727, 16.041], [0.579, 6.255, 23.147], [9.716, 4.277, 18.302], [7.164, 2.48, 19.381], [5.662, 5.095, 18.85], [3.242, 8.005, 22.042], [5.824, 6.256, 23.154], [3.208, 4.412, 19.928], [0.415, 0.38, 19.011], [8.489, 8.006, 22.055], [2.126, 9.336, 17.294], [7.074, 9.756, 21.569], [3.999, 6.282, 19.321], [4.358, 6.257, 21.754], [9.937, 4.508, 23.575], [0.638, 5.74, 17.677], [1.878, 8.008, 23.52], [8.275, 4.454, 19.881], [9.605, 6.258, 21.761], [1.998, 9.834, 19.382], [7.24, 6.309, 19.484], [4.817, 9.763, 17.89], [3.244, 4.506, 22.039], [2.828, 3.226, 17.528], [3.912, 4.92, 12.345], [1.831, 2.757, 21.556], [1.086, 9.665, 14.762], [1.878, 4.502, 23.513], [1.86, 4.769, 16.241], [3.246, 1.005, 22.039], [8.492, 4.507, 22.054], [9.938, 1.006, 23.573], [9.607, 2.758, 21.761], [0.583, 9.752, 23.146], [7.631, 9.764, 18.262], [8.495, 1.006, 22.051], [1.878, 1.003, 23.51], [3.101, 8.058, 19.88], [9.299, 9.782, 19.33], [1.828, 6.261, 21.56], [9.936, 8.003, 23.578], [7.08, 2.761, 21.567], [3.734, 7.946, 13.882], [4.112, 10.276, 15.261], [5.5, 3.002, 15.096], [3.432, 5.849, 17.504], [8.128, 2.677, 15.116], [5.505, 9.724, 16.297], [9.941, 0.665, 16.317], [1.706, 6.823, 15.551], [2.703, 2.217, 14.088], [2.33, 0.342, 15.888], [7.68, 8.823, 13.091], [2.318, 2.955, 19.292], [9.719, 2.309, 15.667], [7.792, 7.12, 13.506], [8.358, 7.996, 20.006], [9.857, 9.742, 15.274], [0.094, 2.077, 14.13], [8.464, 9.853, 14.289], [3.588, 4.553, 15.223], [10.353, 7.147, 13.512], [1.933, 6.903, 13.469], [6.207, 5.465, 16.069], [6.741, 2.163, 16.041], [1.2, 4.462, 14.264]]}, "run_times": ["melt and quench of 2 cells with the learned potential PET-MAD, 64 runs (168 atoms): 3,401 to 5,595 s each on 4 vCPUs (AMD EPYC, Intel Xeon).", "r²SCAN relaxation, 128 runs (168 atoms): 415 to 2,333 s each on 16 vCPUs (AMD EPYC, Intel Xeon).", "HSE06 single point, 4 runs (168 atoms): 967 to 1,011 s each on 16 vCPUs (AMD EPYC)."]}